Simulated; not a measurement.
{"formula": "Ca2HfRuO6", "space_group": "P2_1/c", "property": "lattice thermal conductivity", "of": {"temperature_K": 300}, "method": {"name": "harmonic phonons by finite displacements in r²SCAN", "program": "Our DFT code for the forces and phonopy 4.13 for the interpolation, with our own scripts for the force constants and sums", "known_error": "In our tests of r²SCAN, 11 of 136 crystals with a measured structure had an imaginary mode, and in 7 crystals whose lowest mode was at 20i to 73i cm⁻¹, VASP's lay within 9 cm⁻¹ of it."}, "notes": ["The electrons are smeared by 0.15 eV, which weakens any anomaly that comes from the Fermi surface.", "The k-points can move a metal's low modes far: in our tests a denser mesh raised one by half in one metal, and made a large imaginary one real in another.", "The spectrum is that of this magnetic state, and weak moments that the real metal lacks could hide an instability.", "Wavevectors q are in the reciprocal axes of the conventional cell.", "The values leave out spin–orbit coupling.", "The remaining notes are on the crystal's structure and ground state.", "Without a U, r²SCAN can turn an insulating oxide or halide with moments into a metal.", "The magnetic orders were compared without spin–orbit coupling, which is strong on Ru, and can change which is lowest.", "r²SCAN can give a metal moments that are too large, or that the real one lacks, and can choose the wrong order."], "caution": "Some of these results are doubtful; see the notes after them.", "structure": {"cell": {"a": 5.472, "b": 5.635, "c": 9.457, "beta": 124.37}, "sites": [["Ca", "4e", 0.2677, 0.0548, 0.7526], ["Hf", "2a", 0, 0, 0], ["Ru", "2d", 0.5, 0, 0.5], ["O", "4e", 0.1596, 0.028, 0.2561], ["O", "4e", 0.2546, 0.6994, 0.0482], ["O", "4e", 0.3518, 0.2058, 0.0501]], "relaxed_in": "r²SCAN", "starting_structure": "a calculated one from the Alexandria database"}, "values": {"conductivity_W_per_m_K": null}, "ground_state": {"method": "r²SCAN", "program": "our DFT code", "energy_above_hull_meV_per_atom": 25, "magnetic_order": "ferromagnetic"}, "notes_on_the_results": {"notes": ["No conductivity was calculated, since the Boltzmann equation needs every phonon to be real.", "The imaginary modes weren't calculated again with more k-points, although too few can make one where the bands are steep.", "There are imaginary modes at 4 of the 8 wavevectors that were calculated. The lowest calculated mode is 401i cm⁻¹ at q = (0, 1/2, 1/2). It has 88% of its kinetic energy on O. O moves furthest. So in r²SCAN the crystal would distort at 0 K, but that functional can invent such a mode in a magnetic metal. In our test it gave a stable ferromagnet (hcp Co) a mode of about 250i cm⁻¹ in two codes, where PBEsol has a real one at 266 cm⁻¹.", "The remaining notes are on the crystal's structure and ground state.", "The gap depends on the magnetic order: on the k-points of the final runs in r²SCAN, an order with opposed spins at +8.0 meV per Ru has a gap of about 0.3 eV, where the given order has none."]}, "run_times": {"this_property": ["Our DFT code, r²SCAN single point, 145 runs (spin-polarised): from 35 s (20 atoms, 192 k-points) to 4.0 min (40 atoms, 96 k-points) on 16 vCPUs (AMD EPYC), summing to 6.0 h.", "phonopy, phonon spectrum and thermal properties from given force constants (20 atoms): 2 s on 4 vCPUs (Intel Xeon).", "phonopy, phonon density of states from given force constants (20 atoms): 1 s on 4 vCPUs (Intel Xeon).", "Together these used 96 vCPU-hours."]}}